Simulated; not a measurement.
{"formula": "CsHoCdTe3", "space_group": "Cmcm", "property": "point defect", "of": {"defect": "Cs vacancy"}, "method": {"name": "r²SCAN+rVV10 supercell at one k-point, searched from several starting structures in PBEsol, corrected for its size, and set against HSE06's band edges", "program": "VASP 6.6.1, with our DFT code for the band edges and the permittivity, and pydefect 0.10.1 for the correction"}, "notes": ["Charges from +1 to −1 were calculated, in a supercell of 48 atoms whose images lie 10.7 Å apart. There, at one mean-value k-point, away from Γ, VASP relaxed five defect structures with PBEsol, and then, with r²SCAN+rVV10, the best at each charge that the defect held. A relaxation stops, often at its first step in the second functional, once it is predicted to gain under 4 meV more in the first or 8 meV in the second, and that gain is counted. One that runs out of steps may have up to 50 meV left. The size correction (after Kumagai and Oba) uses a static permittivity of 7.3 to 14.3 by axis.", "The remaining notes are on the crystal's structure and ground state.", "Ho is calculated as trivalent, with its 4f electrons held in the core, so their moment and levels are left out. Its PAW file is pslibrary's, regenerated with an added f projector that was set by agreement with VASP.", "The gap in r²SCAN+rVV10 is typically 20 to 30% too narrow, by our tests.", "With spin–orbit coupling a gap in r²SCAN+rVV10 is usually too narrow, so it needn't be nearer the real one than the gap without.", "The ground state's values with spin–orbit coupling are our DFT code's without it, plus the changes that VASP finds in r²SCAN, since our DFT code can't add it with our PAW files that hold 4f electrons in the core."], "caution": "The crystal's structure or ground state is in some doubt; see the notes after the results.", "structure": {"cell": {"a": 4.476, "b": 16.729, "c": 11.731}, "sites": [["Cs", "4c", 0, 0.2512, 0.25], ["Ho", "4a", 0, 0, 0], ["Cd", "4c", 0, 0.5414, 0.25], ["Te", "4c", 0, 0.936, 0.25], ["Te", "8f", 0, 0.3758, 0.5442]], "relaxed_in": "r²SCAN+rVV10", "starting_structure": "a measured one from the Crystallography Open Database"}, "values": {"host_band_gap_eV": 2.19, "stable_charges": [0, -1], "transition_levels": [{"charges": "0/-1", "above_valence_band_eV": 0.05, "below_conduction_band_eV": 2.15, "kind": "shallow acceptor"}], "formation_energy_with_fermi_level_at_valence_band_top_eV": {"0": 1.19, "-1": 1.23}, "formation_energy_with_fermi_level_in_mid_gap_eV": 0.14, "growth_for_these_energies": {"favours_the_defect": "most", "chemical_potentials_from_elements_at_0_K_eV": {"Cs": -2.54}, "in_equilibrium_with": ["solid CdTe from the Materials Project", "solid HoTe₃ from the Materials Project", "solid CsHo₃Te₅ from the Materials Project"]}, "opposite_growth": {"chemical_potentials_from_elements_at_0_K_eV": {"Cs": -1.61}, "in_equilibrium_with": ["elemental Cd", "solid CsHoTe₂ (structure by analogy)", "solid Cs₂Cd₃Te₄ from the Materials Project"], "adds_to_formation_energy_eV": 0.93}}, "ground_state": {"method": "r²SCAN+rVV10", "program": "our DFT code", "energy_above_hull_meV_per_atom": 0, "magnetic_order_without_4f_moments": "none"}, "notes_on_the_results": {"notes": ["Aligned by the mean electrostatic potential, HSE06's valence-band top lies 0.21 eV below r²SCAN+rVV10's, and its conduction-band bottom 0.15 eV above r²SCAN+rVV10's, whose gap is 1.83 eV with the supercell's settings. These values leave out spin–orbit coupling, which narrows the ground state's gap by 0.25 eV. The 4f electrons of Ho are held in the core, so any band edge, level or trapping that they would bring is left out. Unless it is said below, a deep level stays put while those edges move, so its depth changes by that edge's shift.", "The level (0/−1) is shallow: no deeper state of its hole was found by a search that began in PBEsol, and a hydrogen-like model with a calculated band mass of 0.43 free-electron masses binds it by roughly 0.046 eV.", "At a charge of −1, its 8 nearest Te (at first 3.82 to 4.03 Å away) move by under 0.05 Å on average, its 2 nearest Cd (at first 4.16 Å away) move about 0.05 Å inwards, and its 2 nearest Cs (at first 4.48 Å away) move about 0.15 Å inwards.", "With the Fermi level less than 0.96 eV below the conduction-band bottom its energy is below zero, so it would form until it had pushed the Fermi level back.", "The remaining notes are on the crystal's structure and ground state.", "The ground state's band edges weren't searched for again with spin–orbit coupling, so its gap with that may be too wide."], "on_the_method": {"known_error": "This sort of defect wasn't checked systematically, but donors' levels deeper than 0.1 eV were 0.4 eV from measured ones on average, and anion vacancies' 0.6 eV; formation energies were 0.5 eV off for Schottky and Frenkel pairs, nearly all in halides, and a like calculation of neutral oxygen vacancies was 0.8 eV off."}}, "run_times": {"this_property": ["Our DFT code, r²SCAN single point, 2 runs (12 atoms): 14 s (24 k-points) and 29 s (120 k-points) on 4 vCPUs (Intel Xeon).", "Our DFT code, r²SCAN single point with band energies (12 atoms, 24 k-points, bands at 48 k-points): 6 s on 16 vCPUs (AMD EPYC).", "Our DFT code, r²SCAN single point with band energies, 2 runs (12 atoms): 20 s (24 k-points, bands at 8 k-points) and 31 s (81 k-points, bands at 4 k-points) on 4 vCPUs (Intel Xeon).", "Our DFT code, HSE06 single point with band energies (12 atoms, 24 k-points, bands at 1 k-point): 2.5 min on 16 vCPUs (AMD EPYC).", "Our DFT code, r²SCAN DFPT Γ-point phonons, permittivity and Born charges with their ground state (12 atoms, 48 k-points, 256-point k-mesh for the field's response in a reduced basis): 9.7 min on 16 vCPUs (AMD EPYC).", "pydefect, finite-size charge corrections, 5 runs: 2 s each on 4 vCPUs, summing to 10 s.", "Its runs, timed or not, include those on the perfect crystal, and any on an element, but not those behind its hull of competing phases."]}}